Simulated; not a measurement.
{"material": "amorphous SiO₂/largely crystalline HfO₂ with an oxide layer of 75% Ge and 25% Ta", "family": "dipole layers between amorphous silica and largely crystalline hafnia", "design": {"dopant": "Ta", "codopant": "Ge", "share": 75}, "added_cations_1e14_per_cm2": {"Ge": 5.44, "Ta": 1.81}, "method": "Learned potentials made this structure. NEP89 quenched the two films, and PET-MAD relaxed them, and then, with every mass set to 25 u, melted the middle of the stack at 5000 K, held it at 3200 K for 4.5 ps, cooled it to 1400 K in 9 ps and then to 100 K, and relaxed it. r²SCAN at 500 eV (PAW, Γ point, dipole correction) then relaxed it for up to 12 steps, towards 0.12 eV/Å. Atoms tagged 0 stayed where the potentials put them, and those tagged 2 moved as one body. The undoped stacks' and crystalline oxides' values were calculated beforehand in the DFT code, with the same PAW files. A threshold shift is the vacuum step of a blank, which is the same stack with a layer of HfO₂, less this stack's.", "check_against_measurements": "This method missed its check: for six elements, differences between mean shifts were 0.32 V off, where 0.25 was allowed and predicting no change gives 0.44. That supports a large change's direction, and not its size. The other quantities are unchecked. No measured shift was compared for Ge.", "limits": "There is no silicon channel, gate metal or fixed charge, and the layer was put at the interface by hand. The potentials have no explicit long-range electrostatics. PET-MAD's energies favour large dipoles more than r²SCAN's do, so it probably exaggerates differences between layers. The slab's free faces can set its gap. The melt's height is fixed by an assumed volume for each oxide, which the added thickness mostly repeats.", "note": "This is one small glass. Its step scatters from glass to glass by 0.6 to 1.2 V, depending on the layer, so only the mean of many is a prediction. A state's shares are as the DFT code divides it among the atoms, and another division would give other shares.", "zero_of_the_shifts": "The blank only adds HfO₂ to HfO₂, which should shift nothing, yet its vacuum step lies 0.26 ± 0.05 V from that of the stack with no layer, for an unknown cause. So the zero of these shifts is unsure by about that much, and those from the blank were mostly more negative than the measured ones. This layer's mean shift is negative from the blank and positive from the stack with no layer, so the calculation doesn't show which way it moves a threshold.", "threshold_shift_of_all_cells_V": {"mean": -0.209, "standard_error": 0.072, "cells": 126, "mean_from_the_stack_with_no_layer": 0.06}, "r2SCAN": {"vacuum_step_hafnia_less_silica_eV": -0.615, "slab_gap_eV": 4.019, "highest_filled_state_shares": {"O": 0.95, "Si": 0.0, "Hf": 0.05, "Ge": 0.0, "Ta": 0.0}, "lowest_empty_state_shares": {"O": 0.37, "Si": 0.04, "Hf": 0.01, "Ge": 0.0, "Ta": 0.58}, "threshold_shift_V": -0.487, "largest_force_left_eV_per_angstrom": 0.09, "dopants": {"Ge": {"effective_coordination_number": 4.54, "oxygen_bond_angstrom": 1.805, "share_of_its_oxygens_on_Si": 0.27, "share_of_its_oxygens_on_Hf": 0.55}, "Ta": {"effective_coordination_number": 4.66, "oxygen_bond_angstrom": 1.909, "share_of_its_oxygens_on_Si": 0.5, "share_of_its_oxygens_on_Hf": 0.4}}, "Si_O_Si_bridges": 41, "oxygens_on_one_Si": 14, "O_O_bonds": 0}, "structure_from_the_learned_potentials": {"cell_angstrom": [10.5, 10.5, 29.0], "elements": "O Si O Si O O Si Si O Si O Si O O O O Si O O O O Si Si O O O Si O O O O O Si O O O O Si O O O O Si O O Si Si Si O O O Si O O Si O O O O O O Si Si O O O O O Si Si Si Si O O O O O Hf O Hf O Hf O O O O Hf O O O Hf O O O Hf Hf O O O O O Hf O O O Hf O O O O O Hf Hf Hf Hf Hf Hf O O Hf O O O O Hf Hf O Hf O O Hf O Hf O O O O Hf Hf Hf O O O O O O O O Ge Ge O Ge O O O O O O O Ge Ge O Ta O O Ta O Ge O", "tags": "1100011110000011101010000110011010101000100101000000110010011111111111001212111211112212122112111112212212221221121221222122121222221111221212111111111111111111111111111", "positions_angstrom": [[9.12, 3.106, 11.175], [7.412, 2.705, 11.086], [5.775, 4.204, 5.449], [0.482, 7.724, 6.092], [7.397, 4.171, 7.459], [2.987, 3.614, 9.787], [6.084, 9.736, 11.17], [0.612, 7.864, 11.789], [6.487, 3.566, 12.027], [7.151, 4.893, 6.012], [1.87, 5.605, 8.328], [2.647, 4.184, 8.338], [4.549, 8.046, 6.35], [10.038, 4.964, 7.324], [6.963, 2.688, 9.553], [5.614, 5.669, 10.806], [5.171, 6.877, 9.847], [0.224, 9.252, 5.548], [5.586, 8.31, 10.525], [6.677, 8.81, 7.463], [5.137, 0.554, 11.01], [1.114, 0.074, 6.001], [10.056, 5.0, 5.693], [2.691, 8.866, 8.254], [0.391, 0.531, 7.369], [9.54, 8.162, 11.395], [2.743, 3.398, 11.359], [0.072, 7.45, 7.668], [1.223, 1.496, 5.219], [10.025, 5.942, 9.786], [9.008, 1.251, 14.566], [8.544, 4.627, 5.188], [2.67, 8.401, 9.79], [0.797, 4.043, 5.212], [1.222, 3.9, 11.604], [3.434, 2.932, 5.504], [7.173, 10.066, 9.996], [5.918, 7.465, 6.981], [4.088, 4.281, 7.603], [10.306, 6.548, 5.21], [1.464, 8.672, 12.879], [8.363, 1.619, 7.554], [0.286, 5.98, 8.348], [7.863, 1.238, 11.653], [2.669, 10.062, 6.054], [5.414, 4.809, 12.176], [9.507, 0.617, 8.176], [7.537, 9.067, 8.809], [5.611, 6.534, 8.274], [2.092, 7.518, 6.04], [8.942, 9.605, 8.281], [4.738, 3.371, 6.406], [10.391, 0.785, 12.426], [9.87, 1.041, 9.747], [7.131, 2.637, 7.944], [1.788, 3.089, 7.466], [7.016, 3.594, 15.072], [5.706, 2.26, 7.177], [6.842, 6.506, 6.044], [5.709, 5.583, 13.54], [2.906, 9.708, 10.674], [10.339, 0.485, 14.092], [5.381, 10.257, 13.993], [3.57, 7.06, 9.916], [3.906, 4.167, 12.179], [7.872, 7.557, 9.45], [6.285, 9.526, 12.775], [1.239, 7.891, 10.304], [9.46, 1.374, 11.265], [8.872, 6.937, 10.535], [1.808, 2.898, 5.828], [3.081, 8.616, 6.688], [0.29, 7.205, 15.85], [1.934, 9.009, 23.808], [9.505, 3.348, 16.81], [5.434, 9.007, 23.804], [5.436, 2.624, 19.981], [3.505, 6.988, 19.648], [8.799, 7.982, 20.168], [3.685, 2.61, 23.37], [2.358, 9.414, 15.75], [7.01, 1.307, 19.517], [9.173, 0.028, 20.033], [8.234, 6.206, 15.788], [3.687, 4.079, 21.979], [7.186, 4.078, 21.988], [6.293, 5.635, 15.453], [1.943, 6.566, 23.752], [5.118, 4.27, 16.503], [0.184, 4.082, 21.991], [7.184, 2.605, 23.374], [2.649, 7.4, 17.575], [4.897, 8.086, 18.819], [8.934, 6.565, 23.759], [7.289, 6.503, 19.655], [0.193, 1.384, 19.572], [3.556, 0.044, 17.811], [3.235, 2.864, 18.66], [10.018, 8.601, 17.925], [1.938, 3.758, 23.8], [7.188, 1.353, 21.788], [8.881, 3.125, 15.051], [3.692, 6.608, 21.794], [0.176, 1.356, 21.793], [5.51, 5.596, 20.143], [5.437, 5.197, 22.276], [0.182, 9.328, 21.994], [7.187, 6.606, 21.797], [10.099, 6.029, 18.079], [3.683, 9.327, 21.987], [8.932, 3.757, 23.808], [9.204, 4.13, 18.554], [5.303, 4.059, 18.596], [3.686, 7.859, 23.38], [4.295, 8.588, 16.938], [0.184, 7.861, 23.387], [8.934, 5.198, 22.284], [0.555, 6.352, 12.385], [5.435, 1.314, 23.74], [7.184, 7.858, 23.384], [3.683, 1.353, 21.788], [1.936, 0.532, 20.168], [7.186, 9.325, 21.989], [5.436, 6.563, 23.753], [0.21, 7.131, 19.789], [0.183, 2.61, 23.378], [7.725, 7.626, 17.95], [5.435, 10.441, 22.271], [0.186, 6.608, 21.802], [8.932, 9.009, 23.812], [1.933, 10.445, 22.276], [5.432, 3.756, 23.8], [3.8, 1.136, 19.603], [7.399, 10.297, 18.228], [8.741, 2.454, 19.513], [8.94, 5.421, 20.219], [1.932, 1.318, 23.744], [8.932, 10.445, 22.277], [5.5, 2.361, 15.87], [1.937, 5.198, 22.278], [2.669, 1.835, 11.734], [8.93, 1.315, 23.751], [6.22, 2.143, 17.699], [5.436, 0.085, 20.168], [1.868, 8.1, 20.015], [5.255, 9.556, 15.427], [7.233, 4.864, 18.355], [1.714, 5.501, 20.004], [1.874, 6.374, 16.376], [9.24, 7.134, 16.923], [8.453, 5.78, 11.596], [2.123, 4.274, 18.627], [3.839, 10.296, 13.36], [3.529, 1.96, 15.9], [1.684, 4.735, 16.92], [1.121, 1.156, 14.832], [2.44, 6.961, 14.812], [5.902, 1.258, 14.25], [0.614, 3.372, 19.129], [3.564, 0.376, 11.753], [1.289, 8.408, 14.665], [3.668, 5.265, 18.575], [10.108, 4.784, 12.033], [9.853, 4.237, 13.735], [0.881, 1.016, 17.699], [2.22, 0.744, 16.411], [5.21, 7.0, 16.244], [8.575, 9.183, 18.82], [10.293, 9.437, 14.568]]}, "structure_after_r2SCAN": {"cell_angstrom": [10.5, 10.5, 29.0], "elements": "O Si O Si O O Si Si O Si O Si O O O O Si O O O O Si Si O O O Si O O O O O Si O O O O Si O O O O Si O O Si Si Si O O O Si O O Si O O O O O O Si Si O O O O O Si Si Si Si O O O O O Hf O Hf O Hf O O O O Hf O O O Hf O O O Hf Hf O O O O O Hf O O O Hf O O O O O Hf Hf Hf Hf Hf Hf O O Hf O O O O Hf Hf O Hf O O Hf O Hf O O O O Hf Hf Hf O O O O O O O O Ge Ge O Ge O O O O O O O Ge Ge O Ta O O Ta O Ge O", "tags": "1100011110000011101010000110011010101000100101000000110010011111111111001212111211112212122112111112212212221221121221222122121222221111221212111111111111111111111111111", "positions_angstrom": [[9.017, 3.137, 11.138], [7.317, 2.749, 11.068], [5.775, 4.204, 5.449], [0.482, 7.724, 6.092], [7.397, 4.171, 7.459], [2.934, 3.617, 9.792], [6.022, 9.708, 11.175], [0.511, 7.873, 11.73], [6.393, 3.581, 12.033], [7.151, 4.893, 6.012], [1.87, 5.605, 8.328], [2.647, 4.184, 8.338], [4.549, 8.046, 6.35], [10.038, 4.964, 7.324], [6.889, 2.72, 9.533], [5.517, 5.59, 10.731], [5.138, 6.861, 9.838], [0.224, 9.252, 5.548], [5.59, 8.24, 10.589], [6.677, 8.81, 7.463], [5.024, 0.471, 10.923], [1.114, 0.074, 6.001], [10.056, 5.0, 5.693], [2.691, 8.866, 8.254], [0.391, 0.531, 7.369], [9.457, 8.159, 11.296], [2.649, 3.388, 11.357], [0.072, 7.45, 7.668], [1.223, 1.496, 5.219], [9.98, 5.909, 9.758], [8.664, 1.27, 14.423], [8.544, 4.627, 5.188], [2.604, 8.381, 9.776], [0.797, 4.043, 5.212], [1.132, 3.895, 11.61], [3.434, 2.932, 5.504], [7.131, 10.027, 10.008], [5.918, 7.465, 6.981], [4.088, 4.281, 7.603], [10.306, 6.548, 5.21], [1.284, 8.762, 12.796], [8.363, 1.619, 7.554], [0.286, 5.98, 8.348], [7.745, 1.266, 11.588], [2.669, 10.062, 6.054], [5.299, 4.816, 12.143], [9.507, 0.617, 8.176], [7.537, 9.067, 8.809], [5.611, 6.534, 8.274], [2.092, 7.518, 6.04], [8.942, 9.605, 8.281], [4.738, 3.371, 6.406], [10.24, 0.819, 12.373], [9.833, 1.08, 9.724], [7.131, 2.637, 7.944], [1.788, 3.089, 7.466], [6.674, 3.685, 14.984], [5.706, 2.26, 7.177], [6.842, 6.506, 6.044], [5.549, 5.686, 13.447], [2.726, 9.717, 10.634], [10.03, 0.529, 14.011], [5.219, 10.306, 13.947], [3.545, 7.078, 9.91], [3.805, 4.151, 12.188], [7.842, 7.53, 9.376], [6.201, 9.576, 12.788], [1.189, 7.807, 10.264], [9.341, 1.417, 11.213], [8.812, 6.903, 10.474], [1.808, 2.898, 5.828], [3.081, 8.616, 6.688], [-0.007, 7.334, 15.762], [1.36, 9.126, 23.609], [9.0, 3.409, 16.702], [4.86, 9.124, 23.605], [4.879, 2.707, 19.768], [3.0, 7.042, 19.466], [8.209, 8.13, 19.962], [3.111, 2.727, 23.171], [2.076, 9.508, 15.62], [6.481, 1.392, 19.335], [8.59, 0.177, 19.802], [7.926, 6.335, 15.579], [3.113, 4.196, 21.78], [6.613, 4.195, 21.789], [5.994, 5.707, 15.398], [1.369, 6.683, 23.553], [4.637, 4.364, 16.292], [-0.39, 4.199, 21.792], [6.61, 2.722, 23.176], [2.384, 7.509, 17.411], [4.674, 7.976, 18.766], [8.36, 6.682, 23.56], [6.617, 6.744, 19.412], [-0.356, 1.51, 19.369], [3.138, 0.073, 17.727], [2.639, 2.905, 18.442], [9.551, 8.753, 17.757], [1.364, 3.875, 23.601], [6.615, 1.47, 21.589], [8.517, 3.144, 14.922], [3.119, 6.724, 21.595], [-0.397, 1.473, 21.594], [4.98, 5.608, 19.97], [4.863, 5.314, 22.077], [-0.392, 9.445, 21.795], [6.614, 6.723, 21.598], [9.642, 6.141, 17.927], [3.109, 9.444, 21.788], [8.359, 3.874, 23.609], [8.604, 4.293, 18.404], [4.789, 4.151, 18.394], [3.112, 7.976, 23.182], [4.081, 8.69, 16.869], [-0.39, 7.978, 23.188], [8.361, 5.315, 22.085], [0.432, 6.38, 12.38], [4.862, 1.431, 23.541], [6.611, 7.975, 23.185], [3.11, 1.47, 21.589], [1.364, 0.641, 19.994], [6.613, 9.442, 21.791], [4.862, 6.68, 23.554], [-0.35, 7.264, 19.621], [-0.391, 2.727, 23.179], [7.289, 7.754, 17.678], [4.862, 10.558, 22.072], [-0.387, 6.725, 21.603], [8.359, 9.126, 23.613], [1.359, 10.562, 22.078], [4.858, 3.872, 23.602], [3.248, 1.248, 19.461], [6.814, 10.379, 18.019], [8.159, 2.612, 19.341], [8.306, 5.581, 20.008], [1.359, 1.435, 23.546], [8.359, 10.562, 22.079], [5.091, 2.474, 15.695], [1.364, 5.315, 22.079], [2.595, 1.822, 11.7], [8.357, 1.432, 23.552], [5.753, 2.263, 17.526], [4.888, 0.182, 19.982], [1.357, 8.169, 19.78], [5.079, 9.685, 15.419], [6.659, 5.091, 18.044], [1.188, 5.608, 19.818], [1.552, 6.464, 16.246], [8.875, 7.274, 16.737], [8.369, 5.765, 11.536], [1.563, 4.347, 18.456], [3.705, 10.212, 13.278], [3.154, 1.99, 15.764], [1.214, 4.84, 16.749], [0.771, 1.231, 14.764], [2.13, 7.02, 14.686], [5.615, 1.355, 14.108], [0.039, 3.496, 18.963], [3.456, 0.343, 11.696], [1.014, 8.487, 14.566], [3.135, 5.305, 18.42], [10.019, 4.792, 12.043], [9.669, 4.24, 13.721], [0.422, 1.101, 17.546], [1.843, 0.806, 16.339], [4.856, 7.102, 16.07], [8.041, 9.296, 18.582], [9.996, 9.473, 14.429]]}, "run_times": ["melt and quench of 2 cells with the learned potential PET-MAD, 64 runs (169 atoms): 2,138 to 6,758 s each on 4 vCPUs (AMD EPYC, Intel Xeon).", "r²SCAN relaxation, 127 runs (169 atoms): 109 to 902 s each on 16 vCPUs (AMD EPYC, Intel Xeon).", "HSE06 single point, 4 runs (169 atoms): 449 to 876 s each on 16 vCPUs (AMD EPYC, Intel Xeon)."]}